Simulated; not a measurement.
{"formula": "K3CaHP2O8", "space_group": "C2/m", "property": "refractive index and optical absorption", "method": {"name": "r²SCAN by independent particles, moved to HSE06's gap, without excitons, local fields, phonons or spin–orbit coupling", "program": "dft", "known_error": "In our tests on 54 crystals with direct gaps over 1.2 eV, it missed the refractive index measured below the gap by 3% on average, while Abbe numbers were about a quarter too high, and absorption near the edge was often only half the measured."}, "notes": ["The onsets share the error of HSE06's gap. In our tests on 19 crystals other than halides to which it gave over 6 eV, HSE06 missed the measured gap, mostly an edge of absorption, by 0.65 eV on average, and was usually too narrow.", "The remaining notes are on the crystal's structure and ground state.", "The gap in r²SCAN is typically 20 to 30% too narrow, by our tests."], "structure": {"cell": {"a": 9.881, "b": 5.725, "c": 7.398, "beta": 94.57}, "sites": [["K", "2a", 0, 0, 0], ["K", "4i", 0.331, 0, 0.3125], ["Ca", "2c", 0, 0, 0.5], ["H", "2b", 0, 0.5, 0], ["P", "4i", 0.3396, 0, 0.7529], ["O", "4i", 0.1847, 0, 0.7204], ["O", "4i", 0.3789, 0, 0.9627], ["O", "8j", 0.099, 0.2801, 0.3281]], "relaxed_in": "r²SCAN", "starting_structure": "a calculated one from the Materials Project"}, "values": {"refractive_index_at_long_wavelengths": 1.57, "electronic_permittivity": 2.47, "refractive_index_at_589_nm": 1.58, "refractive_index_at_589_nm_by_polarisation": {"at 9° from c": 1.57, "along b": 1.58, "nearly perpendicular to the bc plane": 1.6}, "birefringence_at_long_wavelengths": 0.025, "birefringence_at_589_nm": 0.026, "abbe_number": 78, "onset_of_direct_absorption_at_1_per_μm_eV": 8.31, "onset_above_band_gap_eV": 1.41, "onset_of_direct_absorption_at_10_per_μm_eV": 8.64, "direct_absorption_at_589_nm_per_μm": 0, "efficiency_of_an_ideal_solar_cell_0.5_μm_thick_by_direct_absorption_percent": 0.0}, "measured": ["Measured on HK3Ca(PO4)2 (phase not stated): refractive index 1.538 (at 589 nm, least principal value).", "Measured on HK3Ca(PO4)2 (phase not stated): refractive index 1.575 (at 589 nm, greatest principal value).", "Measured on HK3Ca(PO4)2 (phase not stated): refractive index 1.55 (at 589 nm, middle principal value)."], "ground_state": {"method": "r²SCAN", "program": "dft", "energy_above_hull_meV_per_atom": 0, "magnetic_order": "none"}, "notes_on_the_results": {"notes": ["Every transition is moved up by 1.06 eV, which makes the least direct gap 6.91 eV, as in HSE06. That is also its band gap.", "The transition across r²SCAN's least direct gap, at Γ, is forbidden or nearly so: its Kane energy 2|p|²/m is under 0.01 eV. The first transition at that point whose mean Kane energy is 1 eV or more lies 1.42 eV higher.", "Direct absorption that is under 1 per μm, but can still matter in a thick piece, begins at the least direct gap of 6.91 eV.", "Some polarisation reaches 1 per μm at 8.04 eV, and at 8.40 eV all of them do, a spread of 0.36 eV. The first polarisation lies at 35° from a and the last at 31° from c, 90° apart.", "Up to 14 eV, the mean ε₂, smoothed, has peaks of 2.2 at 9.2 eV and 3.3 at 10.6 eV."]}, "run_times": {"this_property": ["HSE06 single point with band energies (15 atoms, 30 k-points, bands at 4 k-points): 10 s on 16 vCPUs (AMD EPYC).", "r²SCAN single point with independent-particle optics, 2 runs (15 atoms, 75 k-points): 13 s (1 k-point for the optics, 37 empty bands) and 1.7 min (54 empty bands) on 4 vCPUs (AMD EPYC).", "Together these used 10 vCPU-minutes."]}}